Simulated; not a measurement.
{"formula": "Nb6Cr5Mn", "space_group": "Immm", "property": "magnetocrystalline anisotropy and orbital moments", "method": {"name": "r²SCAN with spin–orbit coupling, in the projected form, by second variation, summed by tetrahedra, without the spins' canting", "program": "dft", "known_error": "On 20 ferromagnetic metals in our tests, given their measured structures and orders, it had the measured easy direction for 16 and the anisotropy constant within a factor of two for 10, but another order can reverse its sign. r²SCAN has no unique form for spins that can tilt. On 60 random magnets with small cells, in the DFT code but with smearing, older PAW data and coarser k-meshes, the spin–orbit part in its multicollinear form, which we trust less, differed from the projected form's by a median of 21%, and had the other sign for 6."}, "notes": ["The anisotropy is for 0 K, and includes the dipolar energy. We haven't tested the orbital moments against measurements.", "An element's sites are numbered as they come in the structure.", "The remaining notes are on the crystal's structure and ground state.", "r²SCAN puts the magnetic metals Cr, Fe and Co too low in energy beside many of their compounds, so one that has been made can seem unstable, most of all where that element is among its competing phases.", "r²SCAN can give a metal moments that are too large, or that the real one lacks, and can choose the wrong order."], "caution": "Some of these results are doubtful; see the notes after them.", "values": {"anisotropy_constant_MJ_per_m3": 0.009, "anisotropy_energy_meV_per_magnetic_atom": 0.0017, "easy_axis": "b", "hard_axis": "c", "direction_is_clear_of_the_k_point_error": false, "spin_magnetisation_T": 0.24, "orbital_moments_μB": {"spins along b": {"Nb1": -0.011, "Nb2": -0.012, "Cr1": -0.01, "Cr2": -0.012, "Cr3": -0.009, "Mn": 0.012}, "spins along a": {"Nb1": -0.011, "Nb2": -0.012, "Cr1": -0.008, "Cr2": -0.011, "Cr3": -0.01, "Mn": 0.011}}}, "structure": {"cell": {"a": 4.378, "b": 6.194, "c": 13.115}, "sites": [["Nb", "4g", 0, 0.2517, 0], ["Nb", "8l", 0, 0.2491, 0.3342], ["Cr", "2b", 0, 0.5, 0.5], ["Cr", "4i", 0, 0, 0.1664], ["Cr", "4j", 0.5, 0, 0.3329], ["Mn", "2c", 0.5, 0.5, 0]], "relaxed_in": "r²SCAN", "starting_structure": "a guess, made by putting other elements into a known structure and scaling its cell"}, "ground_state": {"method": "r²SCAN", "program": "dft", "energy_above_hull_meV_per_atom": 147, "magnetic_order": "ferromagnetic"}, "notes_on_the_results": {"notes": ["Spin–orbit coupling is added to the collinear state by second variation. In r²SCAN the spin moments within atomic spheres are Nb1 −0.36, Nb2 −0.37, Cr1 1.15, Cr2 1.16, Cr3 1.14, Mn 0.72 μB. The magnetic atoms are taken to be those of Cr1, Cr2, Cr3 and Mn.", "The easiest direction comes out as b. Spins along a cost 0.0017 meV per magnetic atom more, and along c, the hardest, 0.0084. The barrier between the first two is K = 0.0090 MJ/m³, to within about 0.0319 from the k-points and how they are summed. K is too near its error, so which direction is easier isn't settled.", "In meV per magnetic atom, the energy along a less that along b is made of +0.0066 from spin–orbit coupling in second variation with smearing, −0.0048 from removing the smearing and −0.0001 from the dipolar fields between the atoms (without a sample's shape). Half the change in each element's spin–orbit energy is Nb +0.0060, Cr +0.0013, Mn −0.0013. That splits what two elements cause together equally between them, and would add up to the first part if second order were exact. The shares leave out what removing the smearing adds, so they are at best a rough guide to which element causes the anisotropy.", "Orbital moments are means over a site's atoms, projected on orthogonalised (Löwdin) atomic orbitals, in second variation, and positive where parallel to the atom's spin.", "The anisotropy field 2|K|/M would be 0.094 T and the hardness 0.44, but no field, magnetic hardness or energy product is given as a value, since K's sign isn't settled.", "The dipolar part is summed over the spin density of the run without spin–orbit coupling. It leaves out each atom's field on itself, taking an atom to be all the points that lie nearest to it.", "In its projected form, r²SCAN sees the spin density only along the direction that is being tested, so a tilt of the spins away from that direction has no exchange field. Symmetry lets the spins cant when they lie along some of these directions. The projected form leaves out the energy of that canting, which can exceed the whole anisotropy, and reverse its sign.", "The finest k-mesh has 1,944 points. The directions' energies are summed on it by tetrahedra, which have no smearing but converge more slowly with the k-mesh. The density, the spin and orbital moments and the elements' shares have a Gaussian smearing of 0.1 eV. The PAW data and the cutoff, of 528 eV, are the defaults of the DFT code."]}, "run_times": {"this_property": ["r²SCAN single point (12 atoms, 243 k-points, spin-polarised): 33 s on 4 vCPUs (Intel Xeon).", "NumPy and SciPy, dipolar sum over the spin density: 6 s on 4 vCPUs (Intel Xeon).", "r²SCAN single point with force-theorem magnetic anisotropy, continued from the converged state (12 atoms, 243 k-points, 1,944-point k-mesh for the non-self-consistent bands, spin-polarised): 5.8 min on 4 vCPUs (Intel Xeon).", "Together these used 26 vCPU-minutes."]}}